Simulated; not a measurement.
{"material": "amorphous Ga₆₁Sn₂₉Ge₁₀ oxide", "family": "amorphous oxide semiconductors", "design": {"base": "Ga", "second": "Sn", "second_percent": 29, "third": "Ge", "third_percent": 10, "fourth": null, "fourth_percent": 0}, "nominal_atomic_percent": {"Ga": 22.63, "Ge": 3.71, "O": 62.89, "Sn": 10.76}, "method": "One cell of this glass, which learned potentials quenched from the melt and DFT then relaxed. One cell's values scatter about the glass's. Springs kept the hot anions from pairing. So fast a quench leaves more disorder than a real glass has, and the composition may really crystallise or unmix. VASP then calculated the cells in r²SCAN+rVV10 at one k-point, without spin. A cell counts as relaxed if no force is over 0.15 eV/Å. A learned potential proposes how the ions follow a strain or a field, and directions in which it slides are pinned. That can leave one cell's modulus a fifth too high. The moduli are Voigt's averages, an upper bound. Neighbours are counted within 1.32 times the cation's usual distance to its three nearest anions, and their means are over the cations. The mean bond length averages each kind of bond's median. The formation energy is from the elements' crystals and molecules, whose runs had their own cutoff and k-meshes, with no correction. The electrons' responses are plain r²SCAN's. The spectrum is of independent electrons on a finer mesh, with the empty bands raised by HSE06's shift. Tauc's line is fitted where α is 30,000 to 200,000 per cm, and no gap is given where it ends well below the cells' lowest transitions. The index is at 633 nm, from ε∞ in a finite field, with that spectrum's dispersion.", "check_against_measurements": {"summary": "Against measurements on dense films and bulk glasses of oxides and oxynitrides, this method's mean error, and its root-mean-square error in a change, were: density 1% low and 5% (45 cases); Young's modulus 18% low and 21% (29 cases); index 1% high and 3% (34 cases); dielectric constant κ 3% low and 37% (76 cases); Tauc gap 13% low and 23% (31 cases, and 1 with no value). Over amorphous materials of all sorts, they were 1% high and 2% for 50 bond lengths, and 1% high and 13% for 53 coordination numbers. No formation energy or thermal conductivity was compared.", "properties": {"density": {"bar": "met", "least_change_taken_as_resolved": "12%"}, "Young's modulus": {"bar": "missed, with an error in a change of 21% (23% among films), against a bar of 11% and 64% for predicting no change", "least_change_taken_as_resolved": "26%"}, "refractive index": {"bar": "missed, with an error in a change of 4.1% among films, against a bar of 3.5% and 19% for predicting no change", "least_change_taken_as_resolved": "7%"}, "dielectric constant κ": {"bar": "missed, with an error in a change of 37% (45% among films), against a bar of 15% and 90% for predicting no change", "least_change_taken_as_resolved": "57%"}, "mean bond length": {"bar": "missed, with an error in a change of 2.7% among films, against a bar of 2% and 22% for predicting no change", "least_change_taken_as_resolved": "4%"}, "mean coordination number": {"bar": "missed, with an error in a change of 13% (15% among films), against a bar of 10% and 69% for predicting no change", "least_change_taken_as_resolved": "17%"}}}, "atoms_in_the_cell": {"Ga": 22, "Ge": 4, "O": 61, "Sn": 10}, "density_g_per_cm3": 5.553, "youngs_modulus_gpa": 106.053, "mean_coordination": 4.806, "mean_bond_length_angstrom": 1.933, "formation_energy_ev_per_atom": -1.869, "bulk_modulus_gpa": 78.886, "shear_modulus_gpa": 41.559, "failures": [], "structure_from_the_learned_potential": {"cubic_cell_side_angstrom": 10.625, "positions_angstrom": {"Ga": [[6.752, 5.162, 1.707], [8.465, 1.818, 9.634], [9.428, 4.438, 1.406], [5.284, 2.515, 8.995], [10.178, 7.77, 7.839], [0.311, 6.235, 4.967], [7.92, 6.326, 9.396], [0.924, 10.6, 4.044], [2.94, 4.349, 5.828], [0.36, 3.125, 4.336], [5.366, 8.195, 5.335], [1.725, 5.021, 0.179], [8.451, 1.709, 6.661], [1.834, 2.884, 8.492], [2.281, 8.473, 6.635], [8.93, 8.694, 5.001], [6.553, 1.228, 1.033], [4.626, 5.722, 9.857], [1.241, 10.338, 9.103], [6.623, 8.424, 2.671], [7.522, 9.43, 7.882], [2.829, 8.154, 10.148]], "Ge": [[5.977, 8.51, 10.163], [5.492, 0.524, 6.477], [3.408, 0.912, 0.43], [0.515, 7.304, 1.845]], "O": [[1.361, 4.656, 4.844], [10.584, 0.502, 10.362], [6.683, 4.134, 5.354], [1.531, 1.704, 4.648], [4.468, 8.15, 0.3], [9.331, 2.858, 0.381], [8.132, 8.254, 9.382], [8.02, 5.395, 0.365], [1.134, 7.145, 3.503], [8.231, 4.522, 2.84], [9.439, 2.289, 5.082], [3.979, 0.022, 7.229], [1.166, 3.383, 10.139], [5.713, 3.682, 2.524], [8.736, 8.399, 6.821], [2.304, 1.606, 1.56], [0.912, 4.147, 7.482], [5.158, 4.352, 8.698], [0.753, 7.316, 6.46], [8.067, 0.411, 0.276], [6.682, 2.391, 10.208], [3.975, 6.43, 3.478], [0.01, 3.399, 2.542], [6.075, 1.872, 7.474], [2.352, 4.385, 1.715], [7.064, 1.544, 2.796], [3.545, 8.092, 5.426], [10.284, 0.706, 2.638], [2.077, 7.7, 1.19], [2.144, 9.775, 2.995], [4.628, 1.174, 5.033], [6.045, 9.771, 8.996], [5.071, 5.39, 0.942], [7.182, 1.232, 5.358], [8.455, 0.424, 8.036], [1.362, 1.143, 7.952], [10.569, 8.971, 9.167], [4.921, 0.488, 1.152], [8.898, 2.841, 8.064], [2.821, 6.112, 9.759], [6.517, 6.784, 5.732], [2.298, 8.663, 8.425], [3.102, 2.896, 7.01], [7.782, 9.431, 3.725], [9.313, 7.08, 4.248], [9.805, 6.212, 8.775], [3.978, 5.638, 6.592], [6.016, 6.872, 9.277], [6.794, 6.601, 2.959], [7.045, 8.704, 0.945], [2.588, 10.134, 10.376], [9.883, 10.241, 4.935], [9.85, 8.435, 1.614], [1.661, 9.991, 5.794], [5.104, 8.867, 3.588], [7.652, 5.278, 7.838], [9.469, 5.07, 5.635], [3.979, 3.682, 4.389], [6.292, 9.536, 6.331], [0.116, 5.791, 0.967], [3.645, 2.069, 9.69]], "Sn": [[0.413, 1.961, 1.121], [9.238, 9.459, 0.048], [8.616, 0.769, 3.796], [3.965, 4.71, 2.62], [7.837, 5.673, 4.468], [5.81, 2.606, 4.227], [9.649, 4.606, 7.576], [2.61, 1.07, 6.251], [5.848, 5.195, 6.941], [3.122, 8.15, 3.303]]}}, "structure_relaxed_by_dft": {"cubic_cell_side_angstrom": 10.604, "positions_angstrom": {"Ga": [[6.696, 5.132, 1.698], [8.495, 1.781, 9.63], [9.379, 4.435, 1.416], [5.281, 2.48, 8.964], [10.155, 7.741, 7.866], [0.322, 6.234, 4.971], [7.898, 6.306, 9.381], [0.948, 10.586, 4.017], [2.928, 4.361, 5.844], [0.345, 3.138, 4.348], [5.356, 8.146, 5.299], [1.678, 5.057, 0.169], [8.427, 1.694, 6.663], [1.867, 2.878, 8.487], [2.283, 8.457, 6.616], [8.926, 8.66, 4.979], [6.541, 1.258, 1.041], [4.592, 5.697, 9.815], [1.234, 10.334, 9.079], [6.627, 8.394, 2.644], [7.51, 9.391, 7.86], [2.795, 8.156, 10.136]], "Ge": [[5.928, 8.503, 10.15], [5.512, 0.508, 6.426], [3.393, 0.922, 0.465], [0.493, 7.309, 1.876]], "O": [[1.377, 4.667, 4.821], [10.523, 0.555, 10.297], [6.665, 4.091, 5.332], [1.533, 1.722, 4.639], [4.431, 8.191, 0.346], [9.303, 2.863, 0.388], [8.169, 8.219, 9.321], [7.971, 5.37, 0.364], [1.142, 7.189, 3.529], [8.165, 4.465, 2.846], [9.405, 2.279, 5.081], [4.001, 0.032, 7.212], [1.161, 3.394, 10.12], [5.644, 3.614, 2.458], [8.737, 8.359, 6.798], [2.307, 1.674, 1.585], [0.946, 4.134, 7.446], [5.144, 4.324, 8.675], [0.755, 7.297, 6.475], [8.046, 0.394, 0.322], [6.688, 2.384, 10.172], [3.984, 6.419, 3.471], [10.595, 3.412, 2.553], [6.087, 1.874, 7.431], [2.271, 4.477, 1.748], [7.07, 1.557, 2.802], [3.533, 8.077, 5.388], [10.274, 0.707, 2.618], [2.059, 7.678, 1.2], [2.189, 9.795, 2.957], [4.613, 1.151, 4.988], [6.043, 9.77, 8.99], [5.011, 5.399, 0.938], [7.165, 1.179, 5.35], [8.463, 0.396, 8.037], [1.368, 1.149, 7.917], [10.604, 8.904, 9.226], [4.914, 0.49, 1.17], [8.906, 2.824, 8.061], [2.787, 6.132, 9.711], [6.515, 6.739, 5.717], [2.335, 8.702, 8.404], [3.143, 2.892, 7.005], [7.781, 9.409, 3.699], [9.303, 7.04, 4.205], [9.807, 6.158, 8.792], [3.976, 5.66, 6.6], [5.982, 6.872, 9.258], [6.774, 6.57, 2.957], [7.066, 8.626, 0.908], [2.53, 10.135, 10.416], [9.887, 10.209, 4.917], [9.826, 8.464, 1.645], [1.676, 9.979, 5.762], [5.107, 8.858, 3.555], [7.645, 5.26, 7.815], [9.462, 5.034, 5.62], [3.979, 3.689, 4.398], [6.285, 9.474, 6.312], [0.063, 5.814, 0.978], [3.629, 2.062, 9.677]], "Sn": [[0.407, 1.978, 1.124], [9.213, 9.434, 0.051], [8.612, 0.755, 3.791], [3.919, 4.696, 2.618], [7.826, 5.638, 4.458], [5.786, 2.589, 4.192], [9.654, 4.581, 7.566], [2.631, 1.074, 6.226], [5.841, 5.155, 6.919], [3.134, 8.144, 3.26]]}}, "run_times": ["melt and quench on the learned potential PET-MAD-S 1.6 (with VASP's single points, to correct its pressure), 6 runs (97 to 102 atoms): 2,417 to 4,539 s each on 16 vCPUs (AMD EPYC, Intel Xeon).", "r²SCAN+rVV10 relaxation in VASP, 6 runs (97 to 102 atoms): 725 to 2,841 s each on 16 vCPUs (AMD EPYC).", "r²SCAN response to a field in VASP, 4 runs (97 to 102 atoms): 2,376 to 3,998 s each on 16 vCPUs (AMD EPYC).", "r²SCAN+rVV10 force constants in VASP, 4 runs (97 to 102 atoms): 1,511 to 3,268 s each on 16 vCPUs (AMD EPYC).", "r²SCAN+rVV10 elastic constants in VASP, 6 runs (97 to 102 atoms): 1,911 to 3,007 s each on 16 vCPUs (AMD EPYC).", "HSE06 levels in VASP, 4 runs (97 to 102 atoms): 265 to 453 s each on 16 vCPUs (AMD EPYC, Intel Xeon).", "r²SCAN optical spectrum in VASP, 4 runs (97 to 102 atoms): 1,542 to 2,982 s each on 16 vCPUs (AMD EPYC)."]}